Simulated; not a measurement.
{"formula": "Sr7Ru6O21", "space_group": "R3", "property": "surface energy and work function", "of": {"face": "(0 0 0 1)", "terminations": ["Sr, with 3 O at 0.43 Å beneath it as cut", "Sr, with 3 O at 0.37 Å beneath it as cut"]}, "method": {"name": "r²SCAN on a slab", "program": "dft", "known_error": "In our r²SCAN tests on four faces of Fe and Ni, work functions were 0.25 to 1.0 eV too low, and Fe's mean surface energy matched measurement; other magnets' are untested."}, "notes": ["The slab was started in the crystal's magnetic order, and no other was tried at the face.", "The surface stress is rough: in our test on one face of a metal, it went from 0.8 to 1.9 N/m with the mesh and the thickness.", "The moments are sizes, for each element's outermost atoms, however deep those lie. Each is within a sphere whose radius is about 0.4 of its atom's shortest bond, so a change in that bond at the face changes the value by that alone.", "The cut breaks 22.4 Sr–O (2.61 to 2.66 Å) bonds per nm², for the two new faces together.", "The slab's two sides differ, so its energy and stress are their means, and any pair of numbers is in the order of the terminations.", "The slab is bare and stoichiometric. A learned potential (PET-OMat) chose its cut and starting positions, from which r²SCAN relaxed it. A reconstruction may have been missed, and no other thickness was tried.", "The remaining notes are on the crystal's structure and ground state.", "Without a U, r²SCAN can turn an insulating oxide or halide with moments into a metal.", "r²SCAN can give a metal moments that are too large, or that the real one lacks, and can choose the wrong order."], "caution": "The crystal's structure or ground state is in some doubt; see the notes after the results.", "structure": {"cell": {"a": 5.566, "c": 47.293}, "sites": [["Sr", "3a", 0, 0, 0], ["Sr", "3a", 0, 0, 0.0852], ["Sr", "3a", 0, 0, 0.2323], ["Sr", "3a", 0, 0, 0.468], ["Sr", "3a", 0, 0, 0.6156], ["Sr", "3a", 0, 0, 0.7021], ["Sr", "3a", 0, 0, 0.8503], ["Ru", "3a", 0, 0, 0.1601], ["Ru", "3a", 0, 0, 0.3055], ["Ru", "3a", 0, 0, 0.3956], ["Ru", "3a", 0, 0, 0.5405], ["Ru", "3a", 0, 0, 0.7788], ["Ru", "3a", 0, 0, 0.9222], ["O", "9b", 0.0034, 0.5333, 0.991], ["O", "9b", 0.004, 0.4616, 0.6107], ["O", "9b", 0.0035, 0.5483, 0.4705], ["O", "9b", 0.1215, 0.3348, 0.1841], ["O", "9b", 0.1241, 0.7883, 0.5641], ["O", "9b", 0.128, 0.3361, 0.4234], ["O", "9b", 0.1371, 0.8003, 0.0431]], "relaxed_in": "r²SCAN", "starting_structure": "a guess, made by putting other elements into another crystal's structure, and relaxing or resizing it with learned potentials", "slab": {"atoms": 34, "thickness_A": 15.8, "surface_cell": {"a": 5.57, "b": 5.57, "gamma": 120.0}}}, "values": {"mean_surface_energy_J_per_m2": 0.59, "work_function_eV": [4.02, 4.24], "mean_tensile_surface_stress_averaged_over_directions_N_per_m": -0.8, "outer_atoms_move_out_from_slab_middle_A": [{"Sr": -0.33}, {"Sr": -0.28}], "moment_within_spheres_of_topmost_atoms_μB": [{"Ru": 1.26}, {"Ru": 1.25}], "their_moment_within_spheres_in_the_crystal_μB": [{"Ru": 1.25}, {"Ru": 1.27}]}, "ground_state": {"method": "r²SCAN", "program": "dft", "energy_above_hull_meV_per_atom": 4, "magnetic_order": "ferrimagnetic"}, "notes_on_the_results": {"notes": ["The remaining notes are on the crystal's structure and ground state.", "The crystal's structure is within 0.1 Å of space group R32.", "The crystal's relaxation began in space group R-3 with 34 atoms in the primitive cell, and didn't keep that symmetry.", "The ground state leaves out spin–orbit coupling, which is strong on Ru, and can change or remove the moments, and with them the order and any gap."]}, "run_times": {"this_property": ["The learned potential PET-OMat, first guess at the structure, which DFT may not use (34 atoms): 10 s on 4 vCPUs (AMD EPYC).", "The learned potential PET-OMat, screening and relaxations of candidate slabs, 6 runs: from 8 s (at most 96 atoms) to 9.6 min (at most 163 atoms, 12 faces) on 16 vCPUs, summing to 18 min.", "r²SCAN relaxation in a fixed cell, 4 runs (spin-polarised, cell with vacuum): from 50 s (34 atoms, 49 k-points, 6 steps) to 29 min (102 atoms, 21 k-points, 15 steps) on 16 vCPUs (AMD EPYC), summing to 65 min.", "r²SCAN single point, 7 runs (spin-polarised): from 62 s (34 atoms, 100 k-points, cell with vacuum) to 19 min (102 atoms, 40 k-points, cell with vacuum) on 16 vCPUs (AMD EPYC), summing to 73 min.", "Together these used 42 vCPU-hours.", "These runs were for 4 cuts of its faces together."]}}